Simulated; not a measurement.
{"formula": "Ce2CoRu3", "space_group": "R-3m", "property": "Mössbauer parameters", "of": {"nucleus": "99Ru"}, "method": {"name": "r²SCAN", "program": "dft", "known_error": "In our tests its isomer shifts missed 11 measured ones by 0.06 mm/s on average, of a range of 1.9."}, "notes": ["The parameters are for atoms at rest. Velocities are for the γ ray of 89.4 keV. The coupling is eQVzz, for the excited level's tabulated quadrupole moment Q of +231 mb (Stone, IAEA, INDC(NDS)-0833, 2021).", "The hyperfine field rests on the calculated magnetic order, leaves out its orbital and dipolar parts, which can be as large, and isn't given as a value. In our tests on two oxides, with parallel spins, it was 0.9 and 2.9 times the measured one.", "The isomer shift is against Ru metal, from the density at the nucleus by a straight line that is fitted to the measured shifts of 11 sites. Four of those are complex ions, which we calculated in salts of our own choice. We haven't compared this nucleus's calculated couplings with measured ones.", "Spin–orbit coupling is left out, which can move the gradients at and beside Ce. In our tests it moved some heavy elements' by next to nothing, and Bi's in Bi₂Se₃ by over half.", "The gradients are those of the magnetic state, whose order, uneven filling of the orbitals or slight distortion can give a site a gradient or an asymmetry that the structure's symmetry forbids.", "The remaining notes are on the crystal's structure and ground state.", "r²SCAN leaves the 4f electron of trivalent Ce at the Fermi level, which can make an insulator a metal. A partly filled 4f shell has several states in r²SCAN, and a calculation can end in one that is up to 0.1 eV per atom above the lowest. r²SCAN puts the magnetic metals Cr, Fe and Co too low in energy beside many of their compounds, so one that has been made can seem unstable, most of all where that element is among its competing phases.", "r²SCAN can give a metal moments that are too large, or that the real one lacks, and can choose the wrong order."], "caution": "The crystal's structure or ground state is in some doubt; see the notes after the results.", "values": {"sites": {"Ru": {"isomer_shift_mm_per_s": 0.08, "quadrupole_coupling_mm_per_s": 0.85, "Vzz_1e21_V_per_m2": 11.0, "asymmetry": 0.77, "Vzz_axis": "at 60° to its shortest bond (to Co)", "contact_hyperfine_field_T": null}}}, "structure": {"cell": {"a": 5.552, "c": 11.602}, "sites": [["Ce", "6c", 0, 0, 0.3681], ["Co", "3a", 0, 0, 0], ["Ru", "9d", 0.5, 0, 0.5]], "relaxed_in": "r²SCAN", "starting_structure": "a calculated one, made by putting other elements into a structure from the Materials Project or the Crystallography Open Database and relaxing it with the learned potential PET-OMat"}, "ground_state": {"method": "r²SCAN", "program": "dft", "energy_above_hull_meV_per_atom": 78, "magnetic_order": "ferromagnetic", "kind_of_order_is_decided_in_this_method": false}, "notes_on_the_results": {"notes": ["At Ru the calculation gives a contact hyperfine field of −12.5 T, counted as positive along the crystal's net spin moment.", "By Löwdin's projections, Ru's d orbitals hold 7.35 electrons, and dxy + dx²−y² − (dxz + dyz)/2 − dz² is −0.12, with z along the axis of Vzz. These counts move charge from anions to cations, so they compare only between sites with like neighbours, and to about 0.03 electron. A positive imbalance makes Vzz more positive, but uneven p orbitals, which aren't counted, often outweigh it.", "The remaining notes are on the crystal's structure and ground state.", "The magnetic order is undecided, since the lowest states are too close to rank with confidence."]}, "run_times": {"this_property": ["r²SCAN single point with electric field gradients, 2 runs (6 atoms, spin-polarised): 69 s (16×16×16 k-mesh) and 1.7 min (13×13×13 k-mesh) on 16 vCPUs.", "r²SCAN single point (6 atoms, 10×10×10 k-mesh, spin-polarised): 3.0 min on 4 vCPUs (Intel Xeon).", "Together these used 57 vCPU-minutes."]}}